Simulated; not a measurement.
{"fragment": "CH3C(C)(CH2)NH2", "formula": "C4H7N", "face": "β-Mo₂N(001)", "about": "Part of a network of reactions for the thermal atomic layer deposition of Mo2N on itself. The slab was cut from the crystal at rev-vdW-DF2's lattice (a = 4.244, c = 7.987 Å), and is 10.3 Å thick, with its lowest 67% of atoms held and Mo and N outermost. In rev-vdW-DF2 it had the lowest surface energy of 12 endings with the film's own formula, of 8 low-index faces that aren't polar, each in its smallest cell. In rev-vdW-DF2's tests of this slab with Cl, CO and an adatom, a finer k-mesh than the energies' moved an energy of adsorption by up to 0.03 eV (1.3%), a wider cell (where the site was the same) by 0.01 eV (0.4%), and more held layers by 0.01 eV (0.6%), where the percentages are of those energies' mean size. In rev-vdW-DF2 3.5% of the bulk crystal's phonon modes are imaginary, down to 125i cm⁻¹, so it may distort, though this slab didn't. By that functional's static energies this ending would take up more N wherever the film is stable, so a lone fragment here binds to a face that would probably be partly covered. Vibrations are taken on a rigid slab, so by the reduced mass the stretch of a bond to one of its N, other than H's, can be a quarter or more too low. The film is taken to be this form of the crystal, though it may grow in another, or be amorphous.", "method": "Plane-wave PAW DFT. rev-vdW-DF2 made the structures and vibrations, from starts that learned potentials proposed, and r²SCAN+rVV10, optB88-vdW and RPBE are single points on those structures. optB88-vdW is close kin to rev-vdW-DF2, so their agreement shows little, and RPBE has no dispersion, so it binds large fragments too weakly. A star marks what is adsorbed. Each fragment is alone in its cell on a clean face, where a film that grows is crowded and rough. Energies are electronic, with no zero-point energy unless they say so. The slab is Mo72N36, with its lowest 72 atoms held, in a cell of 1.08 nm² by 27.5 Å, with a dipole correction. Its k-mesh is 2×2 shifted for structures and 3×3 shifted for energies, which are extrapolated from a Gaussian smearing of 0.2 eV. Each energy had a search for lower electronic states. rev-vdW-DF2's also tested for a magnet, and the other methods have spin only where it found one. Free molecules and solids were relaxed in rev-vdW-DF2 too, in cells and meshes of their own, and each method has one cutoff for them and the slab. Atoms count as bonded within 1.22 times the sum of their covalent radii plus 0.1 Å, and hollows of different stacking aren't told apart. Wavenumbers are with the slab held still, so by the reduced mass the stretch of a bond to one of its atoms is too low, by up to about half where that atom is much the lighter.", "search": "The learned potential PET-MAD relaxed 112 starts, which were made by docking it at random sites. It then tried 96 changes to the lowest. Another learned potential relaxed 144 more starts. DFT relaxed 2 of the proposed structures.", "known_errors": ["Against 9 binding energies of H, O and small molecules on Ru, Rh and Ir, derived from measurements, the mean absolute error was 0.33 eV (29% of the mean size) in rev-vdW-DF2, 0.49 (43%) in r²SCAN+rVV10, 0.33 (29%) in optB88-vdW and 0.29 (25%) in RPBE. In rev-vdW-DF2, all of them were too strong. RPBE's error is mostly that of NH₃ and two alkanes, which it binds too weakly or not at all. In rev-vdW-DF2, 7 differences between them of over 0.2 eV (0.61 on average) were 25% off, and 100% had the right sign. So rev-vdW-DF2 missed our pass mark (0.2 eV and 25%, with differences under 50% off and 85% right in sign). Trends between faces are barely tested. No measured case had a halogen, a precursor or a large ligand, or was on Mo or a compound.", "A random 75 early fragments were searched again, about three times as hard and from another seed. In rev-vdW-DF2 that found a state over 0.1 eV lower (3% of a mean formation energy) in 6 of them, by at most 0.8 eV. The larger ones among them had had about 50 to 65 starts on PET-MAD, where later ones have 112."], "first_starts_that_became_something_else_on_PET-MAD": {"cyclo[C(CH3)(NH2)CCH2]*": 14, "CH3C(NH2)CH2C*": 1}, "formation_energy_eV": {"reaction": "4 CH4(g) + NH3(g) → CH3C(C)(CH2)NH2* + 6 H2(g)", "rev-vdW-DF2": 2.09, "r²SCAN+rVV10": 2.51, "optB88-vdW": 2.14, "RPBE": 4.12, "range": "2.03 eV, 75% of their mean size (0.42 eV without RPBE)", "signs": "agree"}, "in_rev-vdW-DF2": {"bonded": "C to 4 Mo; C to 1 Mo; N to 1 Mo", "bonds_to_the_slab_Å": {"C1–Mo(s)": [2.15, 2.21, 2.24, 2.28], "C3–Mo(s)": [2.23], "N10–Mo(s)": [2.24]}, "own_bonds_Å": {"C1–C2": 1.54, "C2–C3": 1.53, "C2–C6": 1.52, "C2–N10": 1.51}, "bader_charge_e": -1.18, "bader_charges_e": {"C1": -0.91, "C2": 0.3, "C3": -0.25, "C6": 0.01, "N10": -1.01}, "work_function_eV": {"clean": 4.15, "with_it": 3.6}, "d_band_centre_of_the_bonded_atoms_when_clean_eV": -0.3, "largest_move_of_a_slab_atom_Å": 0.15, "wavenumbers_cm-1": "122 134 169 233 266 338 363 414 460 487 545 579 623 632 763 859 899 962 964 979 1020 1137 1152 1238 1343 1383 1422 1430 1550 2905 2939 2972 2999 3006 3332 3415", "poses_and_their_eV_above_it_on_the_structures_mesh": [["C to 4 Mo; C to 1 Mo; N to 1 Mo", 0.0], ["C to 4 Mo; C to 1 Mo; N to 1 Mo", 0.1]], "structure_Å": "C1 0.00 0.00 0.67; C2 0.60 0.01 2.09; C3 1.49 1.25 2.01; H4 0.99 2.12 2.45; H5 2.48 1.12 2.47; C6 -0.39 -0.04 3.25; H7 -1.04 0.85 3.22; H8 0.14 -0.05 4.22; H9 -1.04 -0.93 3.18; N10 1.45 -1.24 2.04; H11 0.96 -2.04 2.46; H12 2.35 -1.13 2.52; Mo(s) 1.52 1.44 -0.21; Mo(s) -1.40 -1.43 -0.26; Mo(s) 1.48 -1.44 -0.19; Mo(s) -1.35 1.39 -0.26"}, "run_times": ["a search for a fragment's poses with the learned potential PET-MAD (120 atoms): 784 s on 16 vCPUs (AMD EPYC).", "relaxations with a learned potential, and not DFT (120 atoms): 30 s on one shared H100.", "rev-vdW-DF2 relaxation of a slab, 3 runs (108 to 120 atoms): 56 to 146 s each on 16 vCPUs (AMD EPYC).", "rev-vdW-DF2 single point on a slab, with a search for lower electronic states, 3 runs (108 to 120 atoms): 31 to 1,689 s each on 16 vCPUs (AMD EPYC, Intel Xeon).", "r²SCAN+rVV10 single point on a slab, with a search for lower electronic states, 2 runs (108 to 120 atoms): 227 to 405 s each on 16 vCPUs (AMD EPYC, Intel Xeon).", "optB88-vdW single point on a slab, with a search for lower electronic states, 2 runs (108 to 120 atoms): 78 to 95 s each on 16 vCPUs (AMD EPYC, Intel Xeon).", "RPBE single point on a slab, with a search for lower electronic states, 2 runs (108 to 120 atoms): 119 to 122 s each on 16 vCPUs (Intel Xeon).", "rev-vdW-DF2 force constants of an adsorbate by finite differences in the DFT code, 2 runs (120 atoms): 1,031 to 3,236 s each on 16 vCPUs (Intel Xeon)."]}